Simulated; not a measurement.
{"formula": "C12H20Cl2ORuS", "space_group": "P-1", "property": "Mössbauer parameters", "of": {"nucleus": "99Ru"}, "method": {"name": "r²SCAN+rVV10", "program": "dft", "known_error": "In our tests its isomer shifts missed 11 measured ones by 0.06 mm/s on average, of a range of 1.9."}, "notes": ["The parameters are for atoms at rest. Velocities are for the γ ray of 89.4 keV. The coupling is eQVzz, for the excited level's tabulated quadrupole moment Q of +231 mb (Stone, IAEA, INDC(NDS)-0833, 2021).", "The isomer shift is against Ru metal, from the density at the nucleus by a straight line that is fitted to the measured shifts of 11 sites. Four of those are complex ions, which we calculated in salts of our own choice. We haven't compared this nucleus's calculated couplings with measured ones.", "The remaining notes are on the crystal's structure and ground state.", "In a crystal of molecules, the gap in r²SCAN+rVV10 was typically 35 to 45% narrower than by G₀W₀ in our tests."], "structure": {"cell": {"a": 7.693, "b": 9.149, "c": 10.727, "alpha": 108.56, "beta": 94.42, "gamma": 97.92}, "sites": [["Ru", "2i", 0.2066, 0.1849, 0.24], ["H", "2i", 0.0656, 0.3795, 0.6406], ["H", "2i", 0.0109, 0.8145, 0.4775], ["H", "2i", 0.0685, 0.646, 0.5116], ["H", "2i", 0.0498, 0.3647, 0.0359], ["H", "2i", 0.1224, 0.0889, 0.9435], ["H", "2i", 0.1476, 0.6504, 0.1222], ["H", "2i", 0.1932, 0.5711, 0.2488], ["H", "2i", 0.1789, 0.4953, 0.8822], ["H", "2i", 0.2047, 0.2964, 0.8396], ["H", "2i", 0.2524, 0.8989, 0.0213], ["H", "2i", 0.3225, 0.1227, 0.5201], ["H", "2i", 0.355, 0.3007, 0.6589], ["H", "2i", 0.3649, 0.628, 0.1641], ["H", "2i", 0.3587, 0.9912, 0.7068], ["H", "2i", 0.3867, 0.4487, 0.9215], ["H", "2i", 0.4063, 0.7236, 0.668], ["H", "2i", 0.4552, 0.4668, 0.2607], ["H", "2i", 0.5022, 0.2793, 0.5346], ["H", "2i", 0.5353, 0.8562, 0.1491], ["H", "2i", 0.4219, 0.9103, 0.289], ["C", "2i", 0.0311, 0.3088, 0.5362], ["C", "2i", 0.1916, 0.4105, 0.0494], ["C", "2i", 0.2262, 0.5738, 0.1522], ["C", "2i", 0.2292, 0.1307, 0.0253], ["C", "2i", 0.2438, 0.4122, 0.9148], ["C", "2i", 0.2824, 0.2962, 0.0936], ["C", "2i", 0.3049, 0.0224, 0.0694], ["C", "2i", 0.3674, 0.2489, 0.554], ["C", "2i", 0.418, 0.3446, 0.2018], ["C", "2i", 0.439, 0.0714, 0.1817], ["C", "2i", 0.4949, 0.2336, 0.2453], ["C", "2i", 0.4858, 0.0445, 0.768], ["O", "2i", 0.2959, 0.4983, 0.4968], ["S", "2i", 0.2275, 0.3293, 0.4613], ["Cl", "2i", 0.0691, 0.9659, 0.2971], ["Cl", "2i", 0.0811, 0.7417, 0.7781]], "relaxed_in": "r²SCAN+rVV10", "starting_structure": "a measured one from the Crystallography Open Database"}, "values": {"sites": {"Ru": {"isomer_shift_mm_per_s": -0.6, "quadrupole_coupling_mm_per_s": 0.66, "Vzz_1e21_V_per_m2": 8.46, "asymmetry": 0.13, "Vzz_axis": "at 34° to its shortest bond (to C)"}}}, "ground_state": {"method": "r²SCAN+rVV10", "program": "dft", "energy_above_hull_meV_per_atom": 117, "magnetic_order": "none"}, "notes_on_the_results": {"notes": ["By Löwdin's projections, Ru's d orbitals hold 7.05 electrons, and dxy + dx²−y² − (dxz + dyz)/2 − dz² is +0.38, with z along the axis of Vzz. These counts move charge from anions to cations, so they compare only between sites with like neighbours, and to about 0.03 electron. A positive imbalance makes Vzz more positive, but uneven p orbitals, which aren't counted, often outweigh it.", "The remaining notes are on the crystal's structure and ground state.", "Its volume ends 7% smaller than in the measured structure from which it began. The calculation leaves out thermal and zero-point expansion."]}, "run_times": {"this_property": ["r²SCAN+rVV10 single point with electric field gradients (74 atoms, 60 k-points): 18 s on 16 vCPUs (AMD EPYC).", "r²SCAN+rVV10 single point (74 atoms, 60 k-points): 43 s on 16 vCPUs (AMD EPYC).", "Together these used 16 vCPU-minutes."]}}